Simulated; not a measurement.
{"material": "amorphous Si₇₃La₂₇ oxide", "family": "silicate glasses and oxynitrides", "design": {"base": "Si", "second": "La", "second_percent": 27, "third": null, "third_percent": 0, "fourth": null, "fourth_percent": 0, "nitrogen": 0}, "nominal_atomic_percent": {"La": 9.42, "O": 65.1, "Si": 25.48}, "method": "The learned potential PET-MAD-S 1.6 cooled 6 melts of about 102 atoms (starting temperature 3300 to 4100 K) at 73 to 90 K/ps, with its pressure corrected to DFT's, to 45% of their starting temperature, and then to 300 K in a few ps. r²SCAN+rVV10 then relaxed each glass's atoms and volume at 0 K. Springs kept the hot anions from pairing. So fast a quench leaves more disorder than a real glass has, and the composition may really crystallise or unmix. VASP then calculated the cells in r²SCAN+rVV10 at one k-point, without spin. A cell counts as relaxed if no force is over 0.15 eV/Å. A learned potential proposes how the ions follow a strain or a field, and directions in which it slides are pinned. That can leave one cell's modulus a fifth too high. The moduli are Voigt's averages, an upper bound. Neighbours are counted within 1.32 times the cation's usual distance to its three nearest anions, and their means are over the cations. The mean bond length averages each kind of bond's median. The formation energy is from the elements' crystals and molecules, whose runs had their own cutoff and k-meshes, with no correction. ε∞ and the Born charges are plain r²SCAN's. The spectrum is VASP's r²SCAN+U, with a U of 3 eV on La's 4f shell, in Dudarev's form. It is of independent electrons on a 2×2×2 mesh, with the empty bands raised by HSE06's shift from r²SCAN+U's levels. Tauc's line is fitted where α is 30,000 to 200,000 per cm, and no gap is given where it ends well below the cells' lowest transitions. The index is at 633 nm, from ε∞ in a finite field, with that spectrum's dispersion.", "check_against_measurements": {"summary": "Against measurements on dense films and bulk glasses of oxides and oxynitrides, this method's mean error, and its root-mean-square error in a change, were: density 1% low and 5% (45 cases); Young's modulus 18% low and 21% (29 cases); index 1% high and 3% (34 cases); dielectric constant κ 3% low and 37% (76 cases); Tauc gap 13% low and 23% (31 cases, and 1 with no value). Over amorphous materials of all sorts, they were 1% high and 2% for 50 bond lengths, and 1% high and 13% for 53 coordination numbers. No formation energy or thermal conductivity was compared. Those cases had no U on La, so the Tauc gap and the index with it haven't been compared with measurements.", "properties": {"density": {"bar": "met", "least_change_taken_as_resolved": "12%"}, "Young's modulus": {"bar": "missed, with an error in a change of 21% (23% among films), against a bar of 11% and 64% for predicting no change", "least_change_taken_as_resolved": "26%"}, "refractive index": {"bar": "missed, with an error in a change of 4.1% among films, against a bar of 3.5% and 19% for predicting no change", "least_change_taken_as_resolved": "7%"}, "dielectric constant κ": {"bar": "missed, with an error in a change of 37% (45% among films), against a bar of 15% and 90% for predicting no change", "least_change_taken_as_resolved": "57%"}, "Tauc gap": {"bar": "missed, with an error in a change of 23%, against a bar of 9% and 39% for predicting no change", "least_change_taken_as_resolved": "26%"}, "mean bond length": {"bar": "missed, with an error in a change of 2.7% among films, against a bar of 2% and 22% for predicting no change", "least_change_taken_as_resolved": "4%"}, "mean coordination number": {"bar": "missed, with an error in a change of 13% (15% among films), against a bar of 10% and 69% for predicting no change", "least_change_taken_as_resolved": "17%"}}}, "density_g_per_cm3": {"mean": 3.571, "standard_error": 0.048, "cells": 6}, "youngs_modulus_gpa": {"mean": 68.518, "standard_error": 1.398, "cells": 6}, "refractive_index": {"mean": 1.663, "standard_error": 0.011, "cells": 4}, "static_dielectric_constant": {"mean": 8.847, "standard_error": 0.468, "cells": 4}, "tauc_gap_ev": {"mean": 6.654, "standard_error": 0.012, "cells": 4}, "mean_coordination": {"mean": 4.746, "standard_error": 0.052, "cells": 6}, "mean_bond_length_angstrom": {"mean": 1.967, "standard_error": 0.013, "cells": 6}, "formation_energy_ev_per_atom": {"mean": -3.199, "standard_error": 0.007, "cells": 6}, "reuss_lower_bound_on_youngs_modulus_gpa": 60.327, "neighbours": {"La": {"O": {"number": 6.724, "median_distance_angstrom": 2.509}}, "O": {"La": {"number": 0.982, "median_distance_angstrom": 2.509}, "Si": {"number": 1.564, "median_distance_angstrom": 1.626}}, "Si": {"O": {"number": 4.006, "median_distance_angstrom": 1.626}}}, "spectrum": {"note": "Near and below the gap it includes the defect states that so fast a quench leaves.", "photon_energy_ev": [5.7, 6.2, 6.7, 7.2, 7.7, 8.2, 8.7, 9.2, 9.7], "epsilon_2": [0.0, 0.004, 0.041, 0.188, 0.63, 1.271, 1.858, 2.178, 2.401]}, "notes_on_the_results": {"remarks": ["HSE06's highest filled and lowest empty levels at Γ, which may be a defect's, lie 5.89, 6.29, 6.16, 6.07 eV apart in the cells. It puts the six levels on each side of the gap 1.19 eV further apart, on average, than r²SCAN+U does.", "Tauc's line is fitted to the cells' mean r²SCAN+U spectrum of independent electrons, raised by that much, where α is 30,000 to 200,000 cm⁻¹. α first reaches 10,000 cm⁻¹ at 6.80 eV and 100,000 cm⁻¹ at 7.65 eV.", "The cells' own indices are 1.670, 1.689, 1.651, 1.642, and those cells' mean density is 3.584 g/cm³."]}, "run_times": ["melt and quench on the learned potential PET-MAD-S 1.6 (with VASP's single points, to correct its pressure), 6 runs (98 to 103 atoms): 3,551 to 8,904 s each on 4 vCPUs (AMD EPYC, Intel Xeon).", "r²SCAN+rVV10 relaxation in VASP, 6 runs (98 to 103 atoms): 440 to 2,833 s each on 16 vCPUs (AMD EPYC, Intel Xeon).", "r²SCAN response to a field in VASP, 4 runs (98 to 103 atoms): 1,126 to 2,408 s each on 16 vCPUs (AMD EPYC, Intel Xeon).", "r²SCAN+rVV10 force constants in VASP, 4 runs (98 to 103 atoms): 699 to 1,013 s each on 16 vCPUs (AMD EPYC, Intel Xeon).", "r²SCAN+rVV10 elastic constants in VASP, 6 runs (98 to 103 atoms): 720 to 1,798 s each on 16 vCPUs (AMD EPYC, Intel Xeon).", "HSE06 levels in VASP, 4 runs (98 to 103 atoms): 127 to 337 s each on 16 vCPUs (AMD EPYC, Intel Xeon).", "r²SCAN response to a field in VASP (again, by damped steps, as the Born charges had missed their sum rule), 2 runs (98 to 103 atoms): 1,337 to 2,322 s each on 16 vCPUs (AMD EPYC, Intel Xeon).", "r²SCAN+U levels in VASP, 4 runs (98 to 103 atoms): 168 to 213 s each on 4 vCPUs (AMD EPYC, Intel Xeon).", "r²SCAN+U optical spectrum in VASP, 4 runs (98 to 103 atoms): 464 to 1,717 s each on 16 vCPUs (AMD EPYC, Intel Xeon)."]}